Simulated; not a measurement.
{"formula": "Ca2RhIn6", "space_group": "P-3m1", "property": "relaxed structure and formation energy", "method": {"name": "r²SCAN", "program": "dft", "known_error": "On alloys and other crystals with few anions or none in our tests, it missed measured formation enthalpies by 0.05 eV per atom and volumes by 1.5% on average. Its competing phases and elements may have used any of our builds. Put on one zero, their energies agreed within 0.13 meV per atom in nine of ten, but about one magnetic run in fifty ended in another state."}, "notes": ["A learned potential took the relaxation's first steps, and DFT finished it. No distortion of lower symmetry was looked for, except any that an order of spins or orbitals brings, so the crystal may be unstable against one.", "The hull is built from a list of measured and predicted phases of these elements, in the same method. Most of those were relaxed by a learned potential and then loosely by DFT, which in a few left the potential's cell as it was.", "In our tests the cohesive energies of 22 transition metals missed by 0.4 eV per atom on average, and a compound carries its elements' errors in proportion.", "The states at the Fermi level are averaged over about 0.1 eV.", "The formation energy is relative to fcc Ca, fcc Rh and tetragonal In.", "Our list of phases has no other structure of this formula, so none was compared."], "values": {"formation_energy_eV_per_atom": -0.445, "energy_above_hull_meV_per_atom": 102, "cohesive_energy_eV_per_atom": 3.11, "band_gap_eV": 0.0, "states_at_fermi_level_per_eV_per_atom": 0.52, "unenhanced_sommerfeld_coefficient_mJ_per_K2_per_mol_of_atoms": 1.22, "density_g_per_cm3": 6.58, "volume_Å3_per_atom": 24.46, "magnetic_order": "none", "dimensions_of_bonding": 3, "is_polar": false, "nearest_neighbours_Å": {"Rh–In": 2.71, "Ca–In": 3.34}, "neighbours": {"Ca": "12 In (6 at 3.34, 3 at 3.38 and 3 at 3.85 Å) and 3 Rh at 3.79 Å", "Rh": "6 In at 2.71 Å", "In": "1 Rh at 2.71 Å, 6 In (2 at 3.05, 2 at 3.09 and 2 at 3.27 Å) and 4 Ca (2 at 3.34, 1 at 3.38 and 1 at 3.85 Å)"}, "lowest_mixture_of_other_formulas": [{"formula": "CaRhIn4", "space_group": "Pmma", "share_of_atoms": 0.667, "formation_energy_eV_per_atom": -0.523, "structure_is_from": "the Materials Project"}, {"formula": "CaIn2", "space_group": "P6_3/mmc", "share_of_atoms": 0.333, "formation_energy_eV_per_atom": -0.594, "structure_is_from": "the Materials Project"}], "energy_above_that_mixture_meV_per_atom": 102}, "structure": {"cell": {"a": 6.355, "c": 6.294}, "sites": [["Ca", "2d", "1/3", "2/3", 0.1477], ["Rh", "1a", 0, 0, 0], ["In", "6i", 0.1713, 0.8287, 0.6907]], "relaxed_in": "r²SCAN", "before_relaxation": {"source": "a calculated one from the Alexandria database", "space_group": "P-3m1", "cell": {"a": 6.57, "c": 6.041}, "sites": [["Ca", "2d", "1/3", "2/3", 0.1783], ["Rh", "1a", 0, 0, 0], ["In", "6i", 0.1736, 0.8264, 0.695]]}}, "notes_on_the_results": {"notes": ["No lower state came from starting with parallel or opposed spins."]}, "run_times": {"relaxation_and_ground_state": ["The learned potential PET-MAD, first guess at the structure, which DFT may not use (9 atoms): 17 s on 4 vCPUs (AMD EPYC).", "r²SCAN single point, 6 runs (9 atoms): from 7 s (48 k-points, spin-polarised) to 16 s (180 k-points, spin-polarised, light settings) on 4 vCPUs (AMD EPYC), summing to 67 s.", "r²SCAN single point, 3 runs (18 atoms, spin-polarised, light settings): from 13 s (108 k-points) to 15 s (90 k-points) on 16 vCPUs (AMD EPYC), summing to 43 s.", "r²SCAN relaxation (9 atoms, 180 k-points, 5 steps): 7 s on 16 vCPUs (AMD EPYC).", "r²SCAN single point with band energies (9 atoms, 180 k-points, bands at 143 k-points): 10 s on 16 vCPUs (AMD EPYC).", "Together these used 22 vCPU-minutes."]}}